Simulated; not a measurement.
{"formula": "BaCuAuSn2", "space_group": "I-4m2", "property": "plasma frequency and Fermi velocity", "method": {"name": "r²SCAN", "program": "The DFT code and BoltzTraP2 26.3.1", "known_error": "In our tests on 28 metals, its plasma frequencies missed the measured ones by 13% in the median and were mostly too high, most of all in the magnets Fe and FeSn, at 1.7 and 2.6 times the measured."}, "notes": ["BoltzTraP2 interpolated the bands from 153 irreducible k-points. The sums over the Fermi surface are at 300 K, without spin–orbit coupling. The plasma frequency is Drude's, unscreened. All electrons are taken to have one mean free path λ, which isn't calculated. Correlations that make electrons heavier are left out."], "structure": {"cell": {"a": 4.764, "c": 11.211}, "sites": [["Ba", "2a", 0, 0, 0], ["Cu", "2c", 0, 0.5, 0.25], ["Au", "2d", 0, 0.5, 0.75], ["Sn", "4e", 0, 0, 0.3675]], "relaxed_in": "r²SCAN", "starting_structure": "a calculated one from the Alexandria database"}, "values": {"plasma_frequency_eV": 5.06, "rms_fermi_velocity_1e5_m_per_s": 8.24, "resistivity_times_mean_free_path_1e-16_ohm_m2": 16.2, "lowest_plasma_frequency_eV": 4.88, "highest_plasma_frequency_eV": 5.39, "resistivity_times_mean_free_path_along_best_axis_1e-16_ohm_m2": 15.8, "resistivity_times_mean_free_path_along_worst_axis_1e-16_ohm_m2": 16.5}, "ground_state": {"method": "r²SCAN", "program": "dft", "energy_above_hull_meV_per_atom": 65, "magnetic_order": "none"}, "notes_on_the_results": {"notes": ["The plasma frequency is 4.88 eV in the ab plane and 5.39 along c, with a root mean square of 5.06. On their own k-mesh, these sums have 0.37 states per eV and atom at the Fermi level.", "The resistivity times λ is 16.5 × 10⁻¹⁶ Ω m² in the ab plane and 15.8 along c, with a harmonic mean of 16.2."]}, "run_times": {"this_property": ["r²SCAN single point with band energies, 3 runs (5 atoms, 400 k-points): from 24 s (bands at 153 k-points) to 44 s (bands at 320 k-points) on 4 vCPUs (AMD EPYC), summing to 93 s.", "BoltzTraP2, band interpolation and Boltzmann transport, 2 runs (5 atoms, 3 bands): 8 s (66 irreducible k-points) and 8 s (153 irreducible k-points) on 4 vCPUs (AMD EPYC).", "Together these used 7.3 vCPU-minutes."]}}